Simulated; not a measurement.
{"formula": "Y2AgCuO4", "space_group": "P-6m2", "property": "orbital make-up of the electronic states", "method": {"name": "r²SCAN, with Löwdin's projections of the states", "program": "our DFT code", "known_error": "In our tests on 61 crystals, our DFT code and VASP agreed within 0.05 eV on a centre and 1 point on a share nine times in ten, but another choice of orbitals often changes a share by 10 to 60% of itself, and typically moves a centre by 0.1 eV, or by 0.3 for an early metal's d and 0.7 for a metal's p."}, "notes": ["Our DFT code projects the states on free atoms' orbitals, made orthogonal by Löwdin's method, and our own script averages over energy, so counts and shares are approximate.", "A shell's centre is the mean energy of the middle 80% of its filled states, over all its element's atoms, and its marks are the means around their 10% and 90% points. Its count includes its share of the bonds, so a formally empty shell has one too.", "What a shell has below the lowest energy that is counted, as in the 2s bands of N, O and F, is left out, so its count can be short.", "Energies are from the valence-band top, and states are counted down to −12 eV. A shell may have gaps between its marks, so its centre is a mean and needn't be a level. Weight in a distant band can pull a mark far out, and the centre too.", "The shares of the highest filled and the lowest empty state are means over any states that are degenerate with them. Those within 0.3 eV can differ, since a flatter band nearby can outweigh that state.", "The d shell of Y is wide enough to take in part of the neighbours' states, so its weight in the filled states can be too high.", "The remaining notes are on the crystal's structure and ground state.", "r²SCAN binds monovalent Cu in oxides too weakly against divalent Cu and the metal, by about 0.1 eV for each Cu atom in our test against measurement. So it makes Cu₂O unstable against CuO and Cu, though the real one is stable.", "r²SCAN puts Cu's and Ag's filled d levels too high, so such a compound's gap is typically 0.8 to 1.5 eV too narrow, and can close."], "caution": "Some of these results are doubtful; see the notes after them.", "values": {"filled_shells": {"Ag 4d": {"electrons_per_atom": 9.7, "centre_eV": -3.36, "lower_mark_eV": -4.9, "upper_mark_eV": -1.7}, "Y 4d": {"electrons_per_atom": 1.2, "centre_eV": -3.76, "lower_mark_eV": -5.3, "upper_mark_eV": -1.4}, "Cu 3d": {"electrons_per_atom": 9.6, "centre_eV": -1.0, "lower_mark_eV": -3.3, "upper_mark_eV": -0.3}, "O 2p": {"electrons_per_atom": 5.0, "centre_eV": -3.46, "lower_mark_eV": -5.1, "upper_mark_eV": -1.5}}, "shares_within_0.3_eV_of_the_valence_band_top_percent": {"Cu 3d": 70, "O 2p": 12, "Y 4d": 2, "the rest": 15}, "shares_within_0.3_eV_of_the_conduction_band_bottom_percent": {"O 2p": 22, "Ag 4d": 17, "Cu 3d": 2, "Y 4d": 1, "the rest": 57}, "shares_of_the_highest_filled_state_percent": {"Cu 3d": 70, "O 2p": 12, "Y 4d": 2, "the rest": 17}, "shares_of_the_lowest_empty_state_percent": {"Ag 4d": 16, "O 2p": 16, "Cu 3d": 6, "Y 4d": 1, "the rest": 60}}, "structure": {"cell": {"a": 3.518, "c": 11.87}, "sites": [["Ag", "1a", 0, 0, 0], ["Y", "2h", "1/3", "2/3", 0.2607], ["Cu", "1f", "2/3", "1/3", 0.5], ["O", "2g", 0, 0, 0.1734], ["O", "2i", "2/3", "1/3", 0.3476]], "relaxed_in": "r²SCAN", "starting_structure": "a calculated one from the Open Quantum Materials Database"}, "ground_state": {"method": "r²SCAN", "program": "our DFT code", "energy_above_hull_meV_per_atom": 76, "magnetic_order": "none"}, "notes_on_the_results": {"notes": ["The rest of the states lies in shells that aren't named, such as most elements' outer s, or in no orbital, as between the atoms. At the conduction-band bottom it is so large that the named shells are a poor description. Most metals' empty p shells aren't projected on, so their neighbours' counts and shares take in part of that weight."]}, "run_times": {"this_property": ["Our DFT code, r²SCAN single point with density of states (8 atoms, 192 k-points, 1,620-point k-mesh for the density of states): 33 s on 4 vCPUs (AMD EPYC)."]}}